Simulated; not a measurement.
{"formula": "Ba6ZrS8", "space_group": "Fm-3m", "property": "band gap", "method": {"name": "HSE06, without phonons or spin–orbit coupling, but for the values that name the coupling", "program": "dft", "known_error": "In our tests on 150 semiconductors to which it gave 1 to 4 eV, HSE06 missed the measured gap by 0.3 eV on average, and was up to about 1 eV too narrow in ionic ones."}, "structure": {"cell": {"a": 12.519}, "sites": [["Ba", "24d", 0, 0.25, 0.25], ["Zr", "4a", 0, 0, 0], ["S", "8c", 0.25, 0.25, 0.25], ["S", "24e", 0.2103, 0, 0]], "relaxed_in": "r²SCAN+rVV10", "starting_structure": "a calculated one, made by putting other elements into a structure from the Materials Project or the Crystallography Open Database and relaxing it with the learned potential PET-OMat"}, "values": {"band_gap_eV": 3.16, "gap_type": "direct", "valence_top_at": "Γ", "conduction_bottom_at": "Γ", "least_direct_gap_eV": 3.16, "band_gap_with_spin_orbit_eV": 3.12}, "ground_state": {"method": "r²SCAN+rVV10", "program": "dft", "energy_above_hull_meV_per_atom": 46, "band_gap_eV": 2.55, "magnetic_order": "none"}, "notes_on_the_results": {"notes": ["The gap with spin–orbit coupling is HSE06's, less the 0.04 eV that the coupling takes from the gap in r²SCAN on this structure."]}, "run_times": {"this_property": ["HSE06 single point with band energies (15 atoms, 3×3×3 k-mesh, bands at 3 k-points): 29 s on 16 vCPUs (AMD EPYC).", "r²SCAN single point, 2 runs (15 atoms): 5 s (3×3×3 k-mesh) and 10 s (5×5×5 k-mesh) on 4 vCPUs.", "r²SCAN single point with band energies, 2 runs (15 atoms, 3×3×3 k-mesh): 6 s (bands at 5 k-points) and 14 s (bands at 22 k-points) on 4 vCPUs.", "r²SCAN+SOC single point with band energies (15 atoms, 3×3×3 k-mesh, with a search for the band edges over many further k-points): 16 s on 16 vCPUs (AMD EPYC).", "Together these used 14 vCPU-minutes.", "Of these, the runs added for a study of the band edges with spin–orbit coupling (methods run: r²SCAN, r²SCAN+SOC) used 6.6 vCPU-minutes.", "A calculation may also rest on runs that weren't added for it."]}}